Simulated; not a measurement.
{"formula": "Y2Sc3", "space_group": "R-3m", "property": "a calculation that gave no result", "of": {"calculation": "the spins' linear response", "settings": {"transition": "Curie", "functional": "r2SCAN"}}, "method": {"name": "the spins' linear response, for the crystal as relaxed in r²SCAN", "program": "dft"}, "notes": ["The remaining notes are on the crystal's structure and ground state.", "r²SCAN can give a metal moments that are too large, or that the real one lacks, and can choose the wrong order."], "structure": {"cell": {"a": 3.432, "c": 42.138}, "sites": [["Y", "6c", 0, 0, 0.2028], ["Sc", "3a", 0, 0, 0], ["Sc", "6c", 0, 0, 0.3966]], "relaxed_in": "r²SCAN", "starting_structure": "a calculated one from the Alexandria database"}, "ground_state": {"method": "r²SCAN", "program": "dft", "energy_above_hull_meV_per_atom": 97, "magnetic_order": "ferromagnetic"}, "notes_on_the_results": {"notes": ["The calculation in r²SCAN gave no ordering temperature. The response couldn't be completed, as happens where a moment dies on the finer mesh or the state is unstable, so there are no values."]}, "run_times": {"this_calculation": ["r²SCAN single point (5 atoms, 128 k-points, spin-polarised, light settings): 9 s on 4 vCPUs (Intel Xeon).", "r²SCAN single point with exchange couplings, stopped by an error (5 atoms, 675 k-points, spin-polarised): 46 s on 16 vCPUs (Intel Xeon).", "Together these used 13 vCPU-minutes."]}}